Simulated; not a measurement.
{"formula": "BaAu2AsSe4", "space_group": "I222", "property": "orbital make-up of the electronic states", "method": {"name": "r²SCAN+rVV10, with Löwdin's projections of the states", "program": "our DFT code", "known_error": "In our tests on 61 crystals, our DFT code and VASP agreed within 0.05 eV on a centre and 1 point on a share nine times in ten, but another choice of orbitals often changes a share by 10 to 60% of itself, and typically moves a centre by 0.1 eV, or by 0.3 for an early metal's d and 0.7 for a metal's p."}, "notes": ["Our DFT code projects the states on free atoms' orbitals, made orthogonal by Löwdin's method, and our own script averages over energy, so counts and shares are approximate.", "A shell's centre is the mean energy of the middle 80% of its filled states, over all its element's atoms, and its marks are the means around their 10% and 90% points. Its count includes its share of the bonds, so a formally empty shell has one too.", "Energies are from the Fermi level, and states are counted down to −12 eV, or −17 for Ba 5p, As 4s, As 4p and Se 4p. A shell may have gaps between its marks, so its centre is a mean and needn't be a level. Weight in a distant band can pull a mark far out, and the centre too.", "Densities of states are of both spins, and are converged to about 5%, except beside narrow peaks and in dips. Those at the Fermi level are averaged over about 0.1 eV, so beside a steep edge they take in its tail.", "The rest of the states lies in shells that aren't named, such as most elements' outer s, or in no orbital, as between the atoms. Most metals' empty p shells aren't projected on, so their neighbours' counts and shares take in part of that weight.", "The empty d shell of Ba is projected on for the shares, and not for the counts.", "The d shell of Ba is wide enough to take in part of the neighbours' states, so its weight at the Fermi level can be too high.", "These states are calculated without spin–orbit coupling, which would split Au 5d, Ba 5p and Se 4p."], "values": {"filled_shells": {"Ba 5p": {"electrons_per_atom": 6.0, "centre_eV": -13.56, "lower_mark_eV": -14.2, "upper_mark_eV": -13.1}, "Au 5d": {"electrons_per_atom": 9.6, "centre_eV": -3.8, "lower_mark_eV": -5.4, "upper_mark_eV": -2.1}, "As 4s": {"electrons_per_atom": 1.8, "centre_eV": -11.63, "lower_mark_eV": -15.3, "upper_mark_eV": -3.5}, "As 4p": {"electrons_per_atom": 2.8, "centre_eV": null, "lower_mark_eV": null, "upper_mark_eV": -2.7}, "Se 4p": {"electrons_per_atom": 4.6, "centre_eV": -3.38, "lower_mark_eV": -6.2, "upper_mark_eV": -1.3}}, "states_at_the_fermi_level_per_eV_per_atom": 0.43, "mean_states_per_eV_per_atom_in_ranges_from_the_fermi_level": {"−1.5 to 0 eV": 0.28, "−0.3 to 0 eV": 0.38, "0 to 0.3 eV": 0.4, "0 to 1.5 eV": 0.13}, "shares_at_the_fermi_level_percent": {"Se 4p": 67, "As 4s": 15, "Au 5d": 7, "Ba 5d": 4, "As 4p": 1, "the rest": 6}, "states_at_the_fermi_level_per_eV_per_atom_of_its_element": {"Ba 5d": 0.13, "Au 5d": 0.11, "As 4s": 0.51, "As 4p": 0.039, "Se 4p": 0.58}}, "structure": {"cell": {"a": 6.583, "b": 7.983, "c": 8.393}, "sites": [["Ba", "2a", 0, 0, 0], ["Au", "4j", 0, 0.5, 0.1759], ["As", "2c", 0, 0, 0.5], ["Se", "8k", 0.2035, 0.1861, 0.3241]], "relaxed_in": "r²SCAN+rVV10", "starting_structure": "a calculated one from the Alexandria database"}, "ground_state": {"method": "r²SCAN+rVV10", "program": "our DFT code", "energy_above_hull_meV_per_atom": 120, "magnetic_order": "none"}, "notes_on_the_results": {"notes": ["Part of As 4p lies far down, among the s bands, which pull its lower mark down to −12.8 eV, and can pull its centre too, which comes out at −5.57 eV, so neither is given as a value.", "Within 1.5 eV of the Fermi level the density of states, per eV and atom and averaged over about 0.1 eV, is highest (0.66) at the lower end of that range. Unaveraged, it is under 0.002, as in a gap or a very light band, from about +0.48 to +1.08 eV."]}, "run_times": {"this_property": ["Our DFT code, r²SCAN+rVV10 single point with density of states, 2 runs (8 atoms, 7×7×7 k-mesh, 13×13×13 k-mesh for the density of states): 56 to 62 s each on 16 vCPUs (AMD EPYC).", "Of these, the runs added for the analysis of the shells (methods run: r²SCAN+rVV10) used 15 vCPU-minutes.", "Of these, the runs added for the analysis of the Fermi level (methods run: r²SCAN+rVV10) used 17 vCPU-minutes.", "A calculation may also rest on runs that weren't added for it."]}}